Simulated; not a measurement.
{"formula": "LiAlB14", "space_group": "Imma", "property": "electronic permittivity and Born charges", "method": {"name": "HSE06 perturbation theory, with the ions held, on the structure from r²SCAN", "program": "dft", "known_error": "In our tests of HSE06 on 19 crystals without moments, the electronic permittivity was typically 2% from the measured one, and at worst 35% too low."}, "notes": ["The indices and the reflectance, at normal incidence, hold well below the gap and above the vibrations, and the polarisability is by Clausius and Mossotti's relation. A single permittivity is a mean over directions, and the single index and the reflectance follow from the mean electronic permittivity. The principal indices are listed lowest first, and the birefringence is their spread.", "Tensors have x along a and y in the plane of a and b, and a Born tensor is that of the atom at its site's listed position, with a row for each direction of the field. An element's sites are numbered in the structure's order.", "The structure's stability wasn't tested in HSE06.", "The remaining notes are on the crystal's structure and ground state.", "The gap in r²SCAN is typically 20 to 30% too narrow, by our tests."], "caution": "Some of these results are doubtful; see the notes after them.", "structure": {"cell": {"a": 5.84, "b": 10.319, "c": 8.12}, "sites": [["Li", "4e", 0, 0.25, 0.6493], ["Al", "4c", 0.25, 0.25, 0.25], ["B", "8h", 0, 0.0856, 0.1696], ["B", "8h", 0, 0.1498, 0.3802], ["B", "8h", 0, 0.1665, 0.9678], ["B", "16j", 0.1589, 0.0622, 0.8357], ["B", "16j", 0.2489, 0.0799, 0.0435]], "relaxed_in": "r²SCAN", "starting_structure": "a calculated one from the Materials Project"}, "values": {"electronic_permittivity": 7.76, "refractive_index": 2.79, "principal_refractive_indices": [2.769, 2.771, 2.815], "birefringence": 0.046, "reflectance_below_the_gap": 0.222, "electronic_polarisability_Å3_per_formula_unit": 20.2, "electronic_permittivity_tensor": [[7.93, 0, 0], [0, 7.67, 0], [0, 0, 7.68]], "born_charges_e": [{"site": "Li", "mean": 1.55, "tensor": [[1.29, 0, 0], [0, 1.68, 0], [0, 0, 1.69]]}, {"site": "Al", "mean": 3.6, "tensor": [[3.59, 0, 0.11], [0, 4.18, 0], [0.32, 0, 3.03]]}, {"site": "B1", "mean": -0.59, "tensor": [[-0.84, 0, 0], [0, -0.83, 0.22], [0, 0.14, -0.1]]}, {"site": "B2", "mean": -1.14, "tensor": [[-1.62, 0, 0], [0, -0.68, -0.03], [0, 0.19, -1.12]]}, {"site": "B3", "mean": -0.32, "tensor": [[-0.47, 0, 0], [0, 0.1, -0.01], [0, -0.09, -0.6]]}, {"site": "B4", "mean": -0.18, "tensor": [[-0.14, 0.03, -0.28], [0.05, -0.47, 0], [-0.27, 0, 0.06]]}, {"site": "B5", "mean": -0.08, "tensor": [[0.39, 0.42, 0.37], [0.44, -0.3, 0.08], [0.41, 0.13, -0.32]]}]}, "ground_state": {"method": "r²SCAN", "program": "dft", "energy_above_hull_meV_per_atom": 0, "magnetic_order": "none"}, "notes_on_the_results": {"notes": ["Where the gap without exact exchange is narrow or closed, as it is here, HSE06's electronic permittivity can be far off."]}, "run_times": {"this_property": ["HSE06 single point (32 atoms, 3×3×3 k-mesh): 13 s on 16 vCPUs (AMD EPYC).", "HSE06 DFPT permittivity and Born charges with their ground state (32 atoms, 3×3×3 k-mesh, further k-points of its own for the field's response): 98 s on 16 vCPUs (AMD EPYC).", "Together these used 30 vCPU-minutes."]}}